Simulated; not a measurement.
{"formula": "Cs2CdZn2O4", "space_group": "C2/m", "property": "electric field gradients and quadrupole couplings", "method": {"name": "r²SCAN", "program": "dft", "known_error": "In our tests on 74 crystals, 83 quadrupole couplings of various elements lay typically 10% from the measured ones, and within 25% four times in five, though small ones can be far off."}, "notes": ["The gradients are for atoms at rest. Vzz is the tensor's principal value of largest size. A coupling is the size of eQVzz/h, for the isotope's tabulated quadrupole moment Q (Stone, IAEA, INDC(NDS)-0833, 2021). A site's number counts its element's sites in the structure's order.", "The remaining notes are on the crystal's structure and ground state.", "The gap of an oxide of Zn, Cd, In or tetravalent Sn in r²SCAN is often half the real one."], "caution": "Some of these results are doubtful; see the notes after them.", "structure": {"cell": {"a": 14.138, "b": 3.475, "c": 6.662, "beta": 106.36}, "sites": [["Cs", "4i", 0.1293, 0, 0.5308], ["Cd", "2a", 0, 0, 0], ["Zn", "4i", 0.3271, 0, 1.0034], ["O", "4i", 0.2121, 0, 0.1441], ["O", "4i", 0.461, 0, 0.1875]], "relaxed_in": "r²SCAN", "starting_structure": "a calculated one from the Alexandria database"}, "values": {"sites": {"Cs": {"Vzz_1e21_V_per_m2": -8.7, "asymmetry": 0.47, "isotope": "133Cs", "quadrupole_coupling_size_MHz": 0.721, "highest_NQR_line_MHz": 0.151}, "Cd": {"Vzz_1e21_V_per_m2": 24.2, "asymmetry": 0.25}, "Zn": {"Vzz_1e21_V_per_m2": 7.05, "asymmetry": 0.23, "Vzz_axis": "at 85° to its shortest bond (to O)", "isotope": "67Zn", "quadrupole_coupling_size_MHz": 20.8, "highest_NQR_line_MHz": 6.17}, "O1": {"Vzz_1e21_V_per_m2": 3.76, "asymmetry": 0.86, "isotope": "17O", "quadrupole_coupling_size_MHz": 2.33, "highest_NQR_line_MHz": 0.63}, "O2": {"Vzz_1e21_V_per_m2": -2.27, "asymmetry": 0.8, "isotope": "17O", "quadrupole_coupling_size_MHz": 1.4, "highest_NQR_line_MHz": 0.384}}}, "ground_state": {"method": "r²SCAN", "program": "dft", "energy_above_hull_meV_per_atom": 19, "magnetic_order": "none"}, "notes_on_the_results": {"notes": ["Where the asymmetry is near 1, Vzz's sign and axis say little."]}, "run_times": {"this_property": ["r²SCAN single point with electric field gradients (9 atoms, 288 k-points): 25 s on 4 vCPUs (Intel Xeon)."]}}